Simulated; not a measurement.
{"formula": "AlP3N3Cl9", "space_group": "Pmn2_1", "property": "orbital make-up of the electronic states", "method": {"name": "r²SCAN+rVV10, with Löwdin's projections of the states", "program": "our DFT code", "known_error": "In our tests on 61 crystals, our DFT code and VASP agreed within 0.05 eV on a centre and 1 point on a share nine times in ten, but another choice of orbitals often changes a share by 10 to 60% of itself, and typically moves a centre by 0.1 eV, or by 0.3 for an early metal's d and 0.7 for a metal's p."}, "notes": ["Our DFT code projects the states on free atoms' orbitals, made orthogonal by Löwdin's method, and our own script averages over energy, so counts and shares are approximate.", "A shell's centre is the mean energy of the middle 80% of its filled states, over all its element's atoms, and its marks are the means around their 10% and 90% points. Its count includes its share of the bonds, so a formally empty shell has one too.", "What a shell has below the lowest energy that is counted, as in the 2s bands of N, O and F, is left out, so its count can be short.", "Energies are from the valence-band top, and states are counted down to −12 eV. A shell may have gaps between its marks, so its centre is a mean and needn't be a level. Weight in a distant band can pull a mark far out, and the centre too.", "The shares of the highest filled and the lowest empty state are means over any states that are degenerate with them. Those within 0.3 eV can differ, since a flatter band nearby can outweigh that state.", "The remaining notes are on the crystal's structure and ground state.", "In a crystal of molecules, the gap in r²SCAN+rVV10 was typically 35 to 45% narrower than by G₀W₀ in our tests."], "caution": "Some of these results are doubtful; see the notes after them.", "values": {"filled_shells": {"Al 3p": {"electrons_per_atom": 0.8, "centre_eV": -2.44, "lower_mark_eV": -5.3, "upper_mark_eV": -0.8}, "P 3p": {"electrons_per_atom": 1.5, "centre_eV": -6.01, "lower_mark_eV": -8.5, "upper_mark_eV": -3.5}, "N 2p": {"electrons_per_atom": 4.3, "centre_eV": -3.32, "lower_mark_eV": -8.8, "upper_mark_eV": -0.6}, "Cl 3p": {"electrons_per_atom": 5.3, "centre_eV": -2.1, "lower_mark_eV": -5.2, "upper_mark_eV": -0.4}}, "shares_within_0.3_eV_of_the_valence_band_top_percent": {"Cl 3p": 90, "N 2p": 8, "the rest": 1}, "shares_within_0.3_eV_of_the_conduction_band_bottom_percent": {"Cl 3p": 41, "P 3p": 16, "N 2p": 1, "the rest": 41}, "shares_of_the_highest_filled_state_percent": {"Cl 3p": 88, "N 2p": 11, "the rest": 1}, "shares_of_the_lowest_empty_state_percent": {"Cl 3p": 41, "P 3p": 18, "N 2p": 1, "the rest": 41}}, "structure": {"cell": {"a": 11.934, "b": 11.636, "c": 10.748}, "sites": [["Al", "2a", 0, 0.0981, 0], ["Al", "2a", 0, 0.3448, 0.4678], ["P", "2a", 0, 0.5289, 0.03], ["P", "2a", 0, 0.8394, 0.6067], ["P", "4b", 0.1186, 0.4722, 0.2437], ["P", "4b", 0.119, 0.9827, 0.7678], ["N", "2a", 0, 0.0162, 0.8381], ["N", "2a", 0, 0.4321, 0.3111], ["N", "4b", 0.1118, 0.4985, 0.1014], ["N", "4b", 0.112, 0.8872, 0.6657], ["Cl", "2a", 0, 0.1698, 0.4134], ["Cl", "2a", 0, 0.4554, 0.8643], ["Cl", "2a", 0, 0.6685, 0.6186], ["Cl", "2a", 0, 0.6979, 0.9898], ["Cl", "2a", 0, 0.867, 0.4241], ["Cl", "2a", 0, 0.9643, 0.1342], ["Cl", "4b", 0.1434, 0.393, 0.5717], ["Cl", "4b", 0.1454, 0.2022, 0.0065], ["Cl", "4b", 0.1776, 0.6077, 0.3371], ["Cl", "4b", 0.1837, 0.1261, 0.6974], ["Cl", "4b", 0.2266, 0.934, 0.8972], ["Cl", "4b", 0.2304, 0.3502, 0.2724]], "relaxed_in": "r²SCAN+rVV10", "starting_structure": "a measured one from the Crystallography Open Database"}, "ground_state": {"method": "r²SCAN+rVV10", "program": "our DFT code", "energy_above_hull_meV_per_atom": 16, "magnetic_order": "none"}, "notes_on_the_results": {"notes": ["The rest of the states lies in shells that aren't named, such as most elements' outer s, or in no orbital, as between the atoms. At the conduction-band bottom it is so large that the named shells are a poor description."]}, "run_times": {"this_property": ["Our DFT code, r²SCAN+rVV10 single point with density of states (64 atoms, 3×3×3 k-mesh, 150-point k-mesh for the density of states): 13 min on 16 vCPUs (Intel Xeon)."]}}